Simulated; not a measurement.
{"material": "R-3c Al₂O₃(0001) on Fm-3m Rh(111)", "what": "A dielectric film's permittivity, and the inverse capacitance of its ideal interface, calculated in r²SCAN+rVV10", "check_against_measurements": "The interface capacitance from this method failed its check against measurements, so it is only an ideal, abrupt interface's and shouldn't be taken for a real device's. On six measured capacitors it did worse than guessing, being about 60 m²/F too low for two of amorphous Al₂O₃, for which sapphire stood in, and from 7 too low to 9 too high for the others. The permittivities were far better than guessing, but also missed the bars that were set beforehand: the static one through a few crystals with soft modes, and the electronic one narrowly.", "cell": {"method": "Both lattices are from r²SCAN+rVV10 in VASP, and the electrode is strained to fit the film. This is the pair's smallest fit, whose faces needn't be those that would grow. The learned potential PET-MAD, with D3's dispersion, relaxed 32 placings and chose the endings and how the two lie. r²SCAN+rVV10 in our DFT code then relaxed the stack to 0.01 eV/Å, within any symmetry that it nearly had, and with the electrode's last 3 Å held where that potential left it. The DFT runs have no spin. It wasn't searched for unstable modes, and nothing tests whether the two would react.", "film": {"bulk_lattice_lengths_A": [4.749, 4.749, 12.952], "atoms": 50, "thickness_between_outer_atoms_A": 20.1, "plane_at_the_interface_before_relaxing": "1 Al"}, "electrode": {"bulk_lattice_lengths_A": [3.795, 3.795, 3.795], "atoms": 15, "thickness_between_outer_atoms_A": 8.6, "plane_at_the_interface_before_relaxing": "3 Rh", "strain_in_the_plane": "+2.2% and +2.2%"}, "shortest_distance_across": "2.37 Å, from the electrode's Rh to the film's O"}, "definitions": "The permittivity is along the film's normal. For a film of thickness t, 1/C per area is t/(ε ε₀) plus this one interface's inverse capacitance, and a capacitor's other interface adds its own. t counts from where the film would begin if all its atoms had the density of its middle, and each Å by which that plane is moved into the film adds 11.29/ε m²/F. A negative value only means that the film acts thinner than t. The added oxide thickness is the same quantity in Å of SiO₂. The electrode's imperfect screening is included. A small part of that, the Fermi level's rise within its bands, was worked out from its levels outside the program. Here t counts from 1.27 Å above the electrode's highest atom. Our DFT code's own output counts t from the input's dielectric_boundary, midway between the two sides, and lacks that small part, so it prints another value.", "with_relaxed_ions": {"method": "r²SCAN+rVV10, on 6×6 k-points with 0.15 eV of Gaussian smearing. A charged sheet over the film draws in 3×10¹² electrons per cm², and the values come from a straight line through the potential's change in the film. The ions relax in its field, at 0 K, with the film free along its normal and in shear but clamped in its plane. Constant forces cancel those that the first relaxation left.", "program": "Our DFT code (PAW, 500 eV)", "known_error": "The permittivity was a median of 4% from measurements at room temperature, on 39 crystals, but four of the five measured above 30 came out 18 to 110% too high. The inverse capacitance failed its check, and in trials on about 40 stacks a thicker film, a tighter relaxation or an electrode's finer k-mesh moved it by up to 0.8 m²/F, but for one that then fell into another structure.", "warnings": ["Some of these results are doubtful; see the notes after them."], "errors_from_the_lines_bend_and_any_leak_alone": {"permittivity": 0.2, "inverse_capacitance_m2_per_F": 0.2}, "static_permittivity": 11.3, "inverse_interface_capacitance_m2_per_F": -1.3, "added_oxide_thickness_A": -0.5, "notes_on_the_results": {"warnings": ["The gate stack's results may be inaccurate because the permittivity varies by 1.5% near the middle of the film. Use a thicker film of one material."]}}, "with_frozen_ions": {"method": "r²SCAN+rVV10, on 6×6 k-points with 0.15 eV of Gaussian smearing. A charged sheet over the film draws in 3×10¹² electrons per cm², and the values come from a straight line through the potential's change in the film. The ions are frozen.", "program": "Our DFT code (PAW, 500 eV)", "known_error": "The permittivity was 5% too high on average, against 36 measured crystals. This inverse capacitance wasn't compared with measurements. A k-mesh twice as fine moved it by up to 0.3 m²/F on ten electrodes. VASP repeated it within 0.5 on five of the six stacks that had a value in both codes.", "errors_from_the_lines_bend_and_any_leak_alone": {"permittivity": 0.005, "inverse_capacitance_m2_per_F": 0.06}, "electronic_permittivity": 3.09, "inverse_interface_capacitance_m2_per_F": -1.6, "added_oxide_thickness_A": -0.6}, "bulk_crystal": {"method": "The dielectric response of the film's bulk crystal in r²SCAN+rVV10, along the film's normal, at 0 K and in a fixed cell", "program": "our DFT code", "known_error": "Against measurements, the electronic value was 5% too high on average (41 crystals). The static one was a median of 5% off (43), but up to 60% too high where a mode is soft, and over three times too high in rutile.", "pressure_at_this_lattice_GPa": 0.8, "static_permittivity": 11.2, "electronic_permittivity": 3.08}, "structure": {"about": "As relaxed above. The first 50 atoms are the film's.", "cell_in_the_plane_A": [[4.749, 0.0], [-2.375, 4.113]], "symbols": "Al O O O Al Al O O O Al Al O O O Al Al O O O Al Al O O O Al Al O O O Al Al O O O Al Al O O O Al Al O O O Al Al O O O Al Rh Rh Rh Rh Rh Rh Rh Rh Rh Rh Rh Rh Rh Rh Rh", "positions_A": "0.00 0.00 36.53; 3.18 2.64 36.38; 0.87 1.44 36.38; 3.07 0.04 36.38; 0.00 2.74 35.50; 2.37 1.37 35.23; -0.74 1.46 34.23; 1.48 2.75 34.23; -0.74 4.02 34.23; 2.37 4.11 33.35; 0.00 2.74 32.90; 0.72 1.27 32.05; 0.92 4.11 32.05; 3.11 2.86 32.05; 2.37 1.37 31.22; -2.37 4.11 30.72; 1.65 0.11 29.89; 3.83 1.37 29.89; 1.65 2.63 29.89; 0.00 2.74 29.05; 2.37 1.37 28.57; 0.73 4.00 27.72; -1.46 2.74 27.72; 0.73 1.48 27.72; 2.37 4.11 26.88; 0.00 2.74 26.40; 1.65 2.85 25.56; -0.92 4.11 25.56; 4.02 1.26 25.56; 2.37 1.37 24.72; 0.00 0.00 24.24; 3.10 2.63 23.40; 0.92 1.37 23.40; 3.10 0.11 23.40; 0.00 2.74 22.56; 2.37 1.37 22.07; -0.72 1.48 21.24; 1.45 2.75 21.24; -0.73 4.00 21.24; 4.75 0.00 20.41; 0.00 2.74 19.92; 0.74 1.27 19.07; 3.28 0.01 19.07; 3.10 2.84 19.07; 2.37 1.37 18.09; 0.00 0.00 17.83; 1.57 0.09 16.93; 3.88 1.32 16.93; 1.67 2.71 16.93; 0.00 2.74 16.42; 2.37 1.37 6.00; -0.79 1.37 8.10; 3.17 0.00 10.25; 2.37 1.37 12.39; 3.90 1.27 14.56; 0.00 2.74 6.00; 1.58 2.74 8.10; 0.79 1.37 10.25; 0.00 2.74 12.43; 1.70 2.74 14.56; 0.00 0.00 6.00; 1.58 0.00 8.10; -1.58 2.74 10.25; 4.75 0.00 12.40; 1.53 0.10 14.56"}, "run_times": ["structure search with the learned potential PET-MAD and D3 (65 atoms): 217 s on 16 vCPUs (AMD EPYC).", "r²SCAN+rVV10 relaxation of the stack in our DFT code (65 atoms): 108 s on 16 vCPUs (Intel Xeon).", "r²SCAN+rVV10 gating of the stack with frozen ions in our DFT code (65 atoms): 117 s on 16 vCPUs (AMD EPYC).", "r²SCAN+rVV10 gating of the stack with relaxed ions in our DFT code (65 atoms): 450 s on 16 vCPUs (AMD EPYC).", "r²SCAN+rVV10 dielectric response of the bulk crystal in our DFT code (10 atoms): 32 s on 16 vCPUs (AMD EPYC)."]}